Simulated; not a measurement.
{"material": "amorphous SiO₂/largely crystalline HfO₂ with an oxide layer of 75% Tl and 25% La", "family": "dipole layers between amorphous silica and largely crystalline hafnia", "design": {"dopant": "Tl", "codopant": "La", "share": 25}, "added_cations_1e14_per_cm2": {"La": 1.81, "Tl": 5.44}, "method": "Learned potentials made this structure. NEP89 quenched the two films, and PET-MAD relaxed them, and then, with every mass set to 25 u, melted the middle of the stack at 5000 K, held it at 3200 K for 4.5 ps, cooled it to 1400 K in 9 ps and then to 100 K, and relaxed it. r²SCAN at 500 eV (PAW, Γ point, dipole correction) then relaxed it for up to 12 steps, towards 0.12 eV/Å. Atoms tagged 0 stayed where the potentials put them, and those tagged 2 moved as one body. The undoped stacks' and crystalline oxides' values were calculated beforehand in the DFT code, with the same PAW files. A threshold shift is the vacuum step of a blank, which is the same stack with a layer of HfO₂, less this stack's.", "check_against_measurements": "This method missed its check: for six elements, differences between mean shifts were 0.32 V off, where 0.25 was allowed and predicting no change gives 0.44. That supports a large change's direction, and not its size. The other quantities are unchecked. No measured shift was compared for Tl.", "limits": "There is no silicon channel, gate metal or fixed charge, and the layer was put at the interface by hand. The potentials have no explicit long-range electrostatics. PET-MAD's energies favour large dipoles more than r²SCAN's do, so it probably exaggerates differences between layers. The slab's free faces can set its gap. The melt's height is fixed by an assumed volume for each oxide, which the added thickness mostly repeats.", "note": "This is one small glass. Its step scatters from glass to glass by 0.6 to 1.2 V, depending on the layer, so only the mean of many is a prediction. A state's shares are as the DFT code divides it among the atoms, and another division would give other shares.", "zero_of_the_shifts": "The blank only adds HfO₂ to HfO₂, which should shift nothing, yet its vacuum step lies 0.26 ± 0.05 V from that of the stack with no layer, for an unknown cause. So the zero of these shifts is unsure by about that much, and those from the blank were mostly more negative than the measured ones.", "threshold_shift_of_all_cells_V": {"mean": -1.09, "standard_error": 0.087, "cells": 125, "mean_from_the_stack_with_no_layer": -0.82}, "r2SCAN": {"vacuum_step_hafnia_less_silica_eV": 0.3, "slab_gap_eV": 3.223, "highest_filled_state_shares": {"O": 0.59, "Si": 0.01, "Hf": 0.02, "Tl": 0.35, "La": 0.02}, "lowest_empty_state_shares": {"O": 0.36, "Si": 0.03, "Hf": 0.03, "Tl": 0.56, "La": 0.01}, "threshold_shift_V": -1.889, "largest_force_left_eV_per_angstrom": 1.046, "dopants": {"La": {"effective_coordination_number": 5.2, "oxygen_bond_angstrom": 2.393, "share_of_its_oxygens_on_Si": 0.09, "share_of_its_oxygens_on_Hf": 0.91}, "Tl": {"effective_coordination_number": 5.07, "oxygen_bond_angstrom": 2.775, "share_of_its_oxygens_on_Si": 0.62, "share_of_its_oxygens_on_Hf": 0.55}}, "Si_O_Si_bridges": 44, "oxygens_on_one_Si": 8, "O_O_bonds": 0}, "structure_from_the_learned_potentials": {"cell_angstrom": [10.5, 10.5, 29.0], "elements": "O Si O O Si O O O O O O O Si Si O O Si Si O O Si O O O O O O Si Si O Si Si O Si Si Si O Si O O O Si Si O O O O O Si Si O O Si Si O O O O O O Si O O O O Si O O O O Si O O O O Hf O O Hf O O O O O O O Hf O O O O O O Hf O O O O Hf O O O Hf Hf O O Hf Hf O O O O O O O O Hf O Hf O Hf Hf O Hf O Hf O Hf O Hf Hf O Hf O O Hf O Hf Hf O O Hf O Hf Tl O O La Tl Tl O Tl La Tl O O Tl O", "tags": "11101010001001110000010010011111101100010101111100010010000101001011001012222211221111222121212211221211112221111112122212222121211121212221121111111111111111", "positions_angstrom": [[1.965, 4.816, 9.93], [2.868, 8.511, 12.092], [8.159, 7.777, 12.377], [10.174, 3.996, 5.163], [3.833, 3.117, 12.465], [6.128, 1.006, 5.641], [4.944, 2.341, 13.447], [4.032, 7.667, 8.265], [0.287, 7.834, 7.479], [8.171, 8.088, 7.829], [9.806, 1.254, 13.965], [9.475, 1.37, 5.555], [5.433, 10.312, 6.536], [3.456, 4.321, 9.597], [9.938, 8.724, 9.816], [6.602, 9.418, 11.106], [9.619, 8.668, 8.229], [2.504, 10.096, 6.797], [2.319, 4.42, 5.542], [2.261, 8.677, 5.995], [0.765, 8.012, 5.935], [7.076, 7.086, 9.921], [1.303, 0.606, 6.424], [10.314, 9.224, 5.324], [10.465, 6.368, 10.862], [5.412, 8.695, 6.218], [7.575, 3.194, 5.465], [5.613, 2.188, 15.0], [8.374, 1.915, 13.53], [4.468, 5.495, 10.124], [6.937, 7.818, 11.383], [7.02, 0.459, 10.994], [10.1, 4.012, 9.757], [4.936, 7.294, 6.961], [4.411, 6.014, 11.683], [0.592, 4.867, 10.748], [6.409, 2.52, 7.768], [6.594, 1.3, 8.829], [6.242, 6.45, 7.408], [3.712, 3.098, 10.741], [8.523, 5.543, 8.387], [0.584, 7.822, 10.569], [10.264, 0.127, 6.208], [7.989, 0.826, 9.623], [0.634, 4.3, 12.204], [5.184, 0.911, 15.92], [5.665, 6.973, 12.022], [7.74, 1.067, 12.273], [9.132, 2.937, 5.872], [0.816, 5.0, 5.796], [6.099, 10.469, 8.018], [1.797, 7.576, 9.534], [6.217, 2.586, 6.142], [9.75, 4.507, 8.261], [2.424, 2.612, 13.092], [9.269, 3.171, 7.476], [0.504, 5.069, 7.394], [4.152, 6.164, 6.084], [0.719, 6.55, 5.231], [3.586, 9.026, 10.673], [3.755, 4.588, 6.315], [3.08, 6.866, 12.049], [2.544, 9.824, 8.389], [3.454, 4.271, 7.878], [1.2, 8.622, 11.832], [7.463, 6.754, 8.4], [4.307, 4.697, 12.65], [5.811, 1.35, 10.277], [3.888, 0.28, 6.395], [4.923, 3.544, 5.816], [3.062, 8.523, 9.227], [9.679, 10.195, 7.671], [4.06, 0.604, 20.152], [2.78, 2.451, 21.817], [0.055, 2.442, 22.011], [4.185, 7.692, 22.307], [2.813, 0.694, 23.768], [8.064, 0.694, 23.768], [1.119, 3.824, 17.148], [4.13, 9.415, 18.059], [0.048, 5.939, 22.016], [8.058, 4.193, 23.782], [8.997, 2.452, 18.132], [4.79, 6.045, 17.959], [9.246, 0.757, 20.198], [6.728, 7.78, 19.643], [9.431, 4.189, 22.307], [2.808, 4.191, 23.777], [0.374, 0.688, 23.826], [6.37, 2.408, 18.044], [2.772, 5.937, 21.819], [7.238, 1.854, 14.704], [8.022, 5.937, 21.821], [7.822, 5.931, 19.743], [8.031, 2.453, 21.821], [0.055, 9.437, 22.008], [6.714, 0.73, 19.889], [3.926, 7.738, 20.164], [1.522, 2.442, 23.399], [8.061, 7.69, 23.772], [3.298, 9.153, 13.439], [5.62, 7.697, 23.837], [0.487, 2.982, 13.683], [5.534, 7.901, 18.042], [1.075, 3.126, 19.102], [8.979, 4.261, 20.232], [4.184, 4.193, 22.306], [6.773, 2.445, 23.404], [5.301, 9.442, 22.015], [3.84, 2.112, 18.084], [9.393, 9.735, 18.083], [9.859, 8.025, 16.143], [9.283, 7.73, 20.076], [1.551, 0.504, 19.465], [2.958, 4.388, 17.301], [0.37, 7.69, 23.831], [2.72, 2.261, 19.737], [5.624, 0.693, 23.829], [9.436, 7.688, 22.304], [5.617, 4.193, 23.835], [7.979, 9.595, 19.668], [4.19, 0.695, 22.303], [2.809, 7.69, 23.774], [6.768, 5.942, 23.407], [5.306, 2.446, 22.014], [7.744, 2.629, 19.647], [5.298, 5.945, 22.02], [4.935, 3.915, 17.942], [2.779, 9.441, 21.818], [10.407, 1.064, 18.393], [10.144, 7.494, 18.07], [1.48, 8.12, 18.869], [1.521, 9.438, 23.399], [3.879, 3.998, 20.0], [8.031, 9.44, 21.819], [5.346, 0.708, 18.317], [0.367, 4.189, 23.833], [9.441, 0.69, 22.301], [6.771, 9.442, 23.401], [8.485, 6.329, 17.955], [0.644, 5.741, 17.84], [1.517, 5.937, 23.403], [6.786, 9.72, 17.892], [2.82, 9.377, 19.665], [8.224, 4.234, 16.363], [6.548, 4.43, 19.333], [8.893, 3.396, 13.191], [2.602, 5.949, 19.334], [2.848, 0.059, 15.388], [9.025, 6.054, 13.603], [6.382, 7.789, 16.229], [1.309, 7.19, 14.932], [7.98, 9.297, 15.925], [4.628, 6.14, 15.138], [5.416, 3.596, 15.849], [0.816, 1.816, 16.796], [0.047, 1.125, 10.07], [0.595, 4.15, 15.204]]}, "structure_after_r2SCAN": {"cell_angstrom": [10.5, 10.5, 29.0], "elements": "O Si O O Si O O O O O O O Si Si O O Si Si O O Si O O O O O O Si Si O Si Si O Si Si Si O Si O O O Si Si O O O O O Si Si O O Si Si O O O O O O Si O O O O Si O O O O Si O O O O Hf O O Hf O O O O O O O Hf O O O O O O Hf O O O O Hf O O O Hf Hf O O Hf Hf O O O O O O O O Hf O Hf O Hf Hf O Hf O Hf O Hf O Hf Hf O Hf O O Hf O Hf Hf O O Hf O Hf Tl O O La Tl Tl O Tl La Tl O O Tl O", "tags": "11101010001001110000010010011111101100010101111100010010000101001011001012222211221111222121212211221211112221111112122212222121211121212221121111111111111111", "positions_angstrom": [[1.992, 4.937, 9.867], [2.959, 8.546, 11.981], [7.978, 8.006, 12.522], [10.174, 3.996, 5.163], [3.691, 3.031, 12.216], [6.128, 1.006, 5.641], [4.945, 2.281, 12.928], [4.032, 7.667, 8.265], [0.287, 7.834, 7.479], [8.171, 8.088, 7.829], [9.644, 1.018, 14.029], [9.475, 1.37, 5.555], [5.433, 10.312, 6.536], [3.427, 4.323, 9.529], [9.926, 8.684, 9.82], [6.411, 9.288, 10.88], [9.619, 8.668, 8.229], [2.504, 10.096, 6.797], [2.319, 4.42, 5.542], [2.261, 8.677, 5.995], [0.765, 8.012, 5.935], [7.19, 7.007, 9.971], [1.303, 0.606, 6.424], [10.314, 9.224, 5.324], [10.561, 6.393, 10.916], [5.412, 8.695, 6.218], [7.575, 3.194, 5.465], [5.645, 2.392, 14.43], [8.417, 1.686, 13.237], [4.538, 5.403, 10.039], [6.878, 7.794, 11.381], [6.915, 0.302, 10.926], [10.137, 4.065, 9.762], [4.936, 7.294, 6.961], [4.38, 5.933, 11.577], [0.681, 4.871, 10.769], [6.409, 2.52, 7.768], [6.594, 1.3, 8.829], [6.242, 6.45, 7.408], [3.574, 3.002, 10.524], [8.523, 5.543, 8.387], [0.631, 7.856, 10.551], [10.264, 0.127, 6.208], [7.957, 0.773, 9.645], [0.803, 4.237, 12.17], [5.357, 1.061, 15.295], [5.687, 6.809, 11.973], [7.651, 0.552, 12.329], [9.132, 2.937, 5.872], [0.816, 5.0, 5.796], [6.099, 10.469, 8.018], [1.808, 7.605, 9.489], [6.217, 2.586, 6.142], [9.75, 4.507, 8.261], [2.382, 2.406, 12.935], [9.269, 3.171, 7.476], [0.504, 5.069, 7.394], [4.152, 6.164, 6.084], [0.719, 6.55, 5.231], [3.647, 9.102, 10.591], [3.755, 4.588, 6.315], [3.112, 6.911, 11.801], [2.544, 9.824, 8.389], [3.454, 4.271, 7.878], [1.286, 8.712, 11.762], [7.463, 6.754, 8.4], [4.046, 4.622, 12.476], [5.784, 1.322, 10.264], [3.888, 0.28, 6.395], [4.923, 3.544, 5.816], [3.074, 8.542, 9.201], [9.679, 10.195, 7.671], [4.226, 0.92, 19.296], [2.997, 2.772, 20.928], [0.271, 2.763, 21.122], [4.401, 8.013, 21.418], [3.029, 1.015, 22.878], [8.281, 1.015, 22.879], [1.029, 4.191, 16.524], [4.3, 9.719, 17.239], [0.265, 6.26, 21.127], [8.275, 4.514, 22.893], [9.201, 2.811, 17.166], [4.82, 6.31, 17.232], [9.475, 1.122, 19.246], [6.918, 8.056, 18.937], [9.648, 4.51, 21.418], [3.025, 4.512, 22.888], [0.59, 1.008, 22.937], [6.528, 2.735, 17.252], [2.989, 6.258, 20.93], [7.274, 2.342, 14.147], [8.238, 6.258, 20.932], [8.044, 6.257, 18.885], [8.248, 2.774, 20.932], [0.272, 9.758, 21.119], [6.959, 1.021, 19.016], [4.159, 8.062, 19.259], [1.739, 2.763, 22.51], [8.278, 8.011, 22.883], [3.53, 9.1, 13.304], [5.837, 8.018, 22.948], [0.508, 2.764, 13.711], [5.652, 8.166, 17.391], [1.099, 3.174, 18.263], [9.213, 4.577, 19.323], [4.401, 4.514, 21.417], [6.99, 2.766, 22.515], [5.518, 9.763, 21.126], [4.013, 2.372, 17.237], [9.634, 9.993, 17.24], [10.048, 8.187, 15.256], [9.509, 8.055, 19.224], [1.758, 0.756, 18.401], [2.903, 4.623, 16.627], [0.587, 8.011, 22.942], [2.895, 2.514, 18.849], [5.841, 1.014, 22.94], [9.653, 8.009, 21.415], [5.834, 4.514, 22.946], [8.171, 9.866, 18.778], [4.407, 1.016, 21.414], [3.026, 8.011, 22.885], [6.985, 6.263, 22.518], [5.522, 2.767, 21.125], [7.982, 2.932, 18.756], [5.514, 6.266, 21.131], [5.03, 4.216, 17.176], [2.996, 9.762, 20.929], [10.555, 1.331, 17.457], [10.319, 7.908, 17.225], [1.69, 8.427, 17.981], [1.738, 9.758, 22.51], [4.034, 4.272, 19.141], [8.248, 9.761, 20.93], [5.572, 0.971, 17.465], [0.584, 4.51, 22.944], [9.658, 1.01, 21.412], [6.988, 9.763, 22.512], [8.57, 6.841, 17.079], [0.678, 6.049, 17.196], [1.734, 6.258, 22.514], [6.95, 9.882, 17.077], [2.991, 9.689, 18.804], [8.039, 4.714, 15.729], [6.769, 4.78, 18.445], [9.212, 2.788, 12.403], [2.73, 6.272, 18.523], [2.87, 0.172, 15.035], [8.48, 5.283, 12.627], [6.296, 7.855, 15.512], [1.024, 6.72, 14.052], [8.032, 9.07, 14.813], [4.313, 6.691, 14.684], [5.299, 3.806, 15.143], [0.916, 2.183, 15.673], [0.022, 1.386, 10.328], [0.097, 4.373, 14.719]]}, "run_times": ["melt and quench of 2 cells with the learned potential PET-MAD, 64 runs (158 atoms): 2,806 to 4,915 s each on 4 vCPUs (AMD EPYC, Intel Xeon).", "r²SCAN relaxation, 125 runs (158 atoms): 82 to 870 s each on 16 vCPUs (AMD EPYC, Intel Xeon).", "HSE06 single point, 4 runs (158 atoms): 416 to 994 s each on 16 vCPUs (AMD EPYC, Intel Xeon)."]}